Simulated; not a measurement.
{"formula": "AgZn2AlTe4", "space_group": "I-42m", "property": "Seebeck coefficient against doping and temperature", "of": {"carriers": "holes"}, "method": {"name": "Boltzmann equation at a constant relaxation time, on r²SCAN's bands with spin–orbit coupling and without rVV10", "program": "The DFT code and BoltzTraP2 26.3.1"}, "notes": ["BoltzTraP2 interpolated the bands from 124 k-points that symmetry leaves distinct, and misses further points near the edges by about 1 meV.", "Each mass is that of one parabolic band with as many holes and the same conductivity or Seebeck coefficient.", "The values without an axis are for grains of all orientations side by side.", "While one sign of carrier conducts, the coefficient depends on how the relaxation time changes with energy, and not on its length. The second set of values has scattering in proportion to the density of states, which in doped crystals missed measurements by more, nearly always falling short, and sometimes had the wrong sign.", "The highest power factor is sought among the dopings of 10¹⁷ to 10²¹ per cm³ that give the coefficient the carriers' own sign, and leave the Fermi level within 0.5 eV of the gap.", "Doping only moves the Fermi level in the static crystal's bands, which is crude at 10²¹ per cm³. Phonon drag and polarons are left out, and whether the crystal can be so doped or so heated isn't calculated.", "The remaining notes are on the crystal's structure and ground state.", "r²SCAN+rVV10 puts Cu's and Ag's filled d levels too high, so such a compound's gap is typically 0.6 to 1.1 eV too narrow, and can close.", "With spin–orbit coupling a gap in r²SCAN+rVV10 is usually too narrow, so it needn't be nearer the real one than the gap without."], "caution": "Some of these results are doubtful; see the notes after them.", "structure": {"cell": {"a": 6.202, "c": 12.129}, "sites": [["Ag", "2a", 0, 0, 0], ["Zn", "4d", 0, 0.5, 0.25], ["Al", "2b", 0, 0, 0.5], ["Te", "8i", 0.2406, 0.2406, 0.3719]], "relaxed_in": "r²SCAN+rVV10", "starting_structure": "a calculated one, made by putting other elements into a structure from the Materials Project or the Crystallography Open Database and relaxing it with the learned potential PET-OMat"}, "values": {"net_doping_per_cm3": [1e+18, 1e+19, 1e+20, 1e+21], "seebeck_coefficient_microvolt_per_K": {"300 K": [448, 263, 112, 36], "600 K": [566, 370, 190, 71], "900 K": [633, 436, 247, 101]}, "seebeck_coefficient_with_scattering_by_density_of_states_microvolt_per_K": {"300 K": [339, 166, 63, 5], "600 K": [472, 280, 118, 15], "900 K": [542, 346, 165, 29]}, "seebeck_coefficient_by_axis_microvolt_per_K": {"a": {"300 K": [460, 271, 112, 36], "600 K": [569, 373, 190, 70], "900 K": [633, 436, 246, 99]}, "c": {"300 K": [429, 248, 112, 36], "600 K": [561, 366, 190, 72], "900 K": [632, 435, 248, 103]}}, "conductivity_over_relaxation_time_1e18_per_ohm_m_s": {"300 K": [0.053, 0.51, 4.8, 36], "600 K": [0.047, 0.47, 4.5, 34], "900 K": [0.042, 0.42, 4.1, 32]}, "conductivity_over_relaxation_time_by_axis_1e18_per_ohm_m_s": {"a": {"300 K": [0.049, 0.49, 4.8, 35], "600 K": [0.046, 0.46, 4.4, 34], "900 K": [0.042, 0.41, 4.0, 31]}, "c": {"300 K": [0.06, 0.56, 4.8, 37], "600 K": [0.049, 0.48, 4.5, 35], "900 K": [0.043, 0.43, 4.1, 33]}}, "undoped_seebeck_coefficient_microvolt_per_K": {"900 K": -474}, "undoped_seebeck_coefficient_with_scattering_by_density_of_states_microvolt_per_K": {"900 K": -788}, "undoped_seebeck_coefficient_by_axis_microvolt_per_K": {"a": {"900 K": -487}, "c": {"900 K": -448}}, "undoped_conductivity_over_relaxation_time_1e18_per_ohm_m_s": {"900 K": 0.00055}, "undoped_conductivity_over_relaxation_time_by_axis_1e18_per_ohm_m_s": {"a": {"900 K": 0.00055}, "c": {"900 K": 0.00054}}, "undoped_carriers_of_each_sign_per_cm3": {"900 K": 2900000000000000.0}, "fermi_level_below_the_valence_band_top_eV": {"300 K": [-0.06, 0.01, 0.1, 0.35], "600 K": [-0.19, -0.07, 0.07, 0.33], "900 K": [-0.35, -0.17, 0.02, 0.31]}, "conductivity_mass_in_electron_masses": {"300 K": [0.54, 0.55, 0.59, 0.79], "600 K": [0.6, 0.6, 0.63, 0.82], "900 K": [0.67, 0.67, 0.69, 0.88]}, "seebeck_mass_in_electron_masses": {"300 K": [0.71, 0.75, 0.89, 1.2], "600 K": [0.88, 0.89, 0.95, 1.2], "900 K": [0.98, 0.99, 1.0, 1.2]}, "highest_power_factor_over_relaxation_time_1e10_W_per_m_K2_s": {"300 K": 6.0, "600 K": 18, "900 K": 34}, "doping_at_that_power_factor_per_cm3": {"300 K": 9e+19, "600 K": 3e+20, "900 K": 6e+20}, "seebeck_coefficient_at_that_power_factor_microvolt_per_K": {"300 K": 118, "600 K": 115, "900 K": 130}, "gap_of_these_bands_eV": 1.43}, "ground_state": {"method": "r²SCAN+rVV10", "program": "dft", "energy_above_hull_meV_per_atom": 5, "magnetic_order": "none"}, "notes_on_the_results": {"notes": ["The bands have a gap of 1.43 eV, against a gap of 1.64 eV without spin–orbit coupling.", "Within 0.3 eV of their top, the valence bands have maxima at Γ (one valley) and at Γ (one valley, 0.05 eV lower).", "The undoped values hang on the gap, and the coefficient above all on the assumption that electrons and holes have the same relaxation time. At 900 K they hold only for a perfect crystal, since a real one's defects can outnumber so few carriers. At 300 and 600 K the gap is too wide for the sums to give them."], "on_the_method": {"known_error": "In our only tests with gaps over 1 eV in r²SCAN, on three oxides and TiCoSb, whose gaps reach 2.2 eV, it fell short of all 14 measured coefficients, typically by a third."}}, "run_times": {"this_property": ["r²SCAN single point, 2 runs (8 atoms): 8 s (36 k-points) and 14 s (200 k-points) on 4 vCPUs (Intel Xeon 6975P-C).", "r²SCAN single point with band energies, 2 runs (8 atoms, 36 k-points): 8 s (bands at 13 k-points) and 22 s (bands at 49 k-points) on 4 vCPUs.", "r²SCAN+SOC single point with band energies, 4 runs (8 atoms, 36 k-points): from 13 s (bands at 15 k-points) to 32 s (bands at 76 k-points) on 16 vCPUs (AMD EPYC), summing to 89 s.", "BoltzTraP2, band interpolation and Boltzmann transport (8 atoms, 16 bands, 124 irreducible k-points): 10 s on 4 vCPUs (AMD EPYC).", "BoltzTraP2, band interpolation and search for valleys (8 atoms, 16 bands, 124 irreducible k-points): 6 s on 4 vCPUs (AMD EPYC).", "Together these used 28 vCPU-minutes."]}}